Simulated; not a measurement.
{"formula": "Ca2Rh3IrAs4", "space_group": "P-4m2", "property": "Bader charges", "method": {"name": "r²SCAN, with Bader's analysis of the density", "program": "our DFT code", "known_error": "In our tests on over 100 crystals, our DFT code's and VASP's mean charges of an element differed by 0.01 e in the median, and by about 0.3 e at most, in perchlorates, where our DFT code's match a calculation with all the electrons."}, "notes": ["Sites are numbered by element in the order of the structure's list, and are given only where an element's atoms differ by 0.05 e or more.", "A Bader charge is not an oxidation state: in a salt it's usually smaller, and in an alloy it also counts how the atoms share the space.", "Our own script averages the atoms' charges, and gives any maximum of the density on a bond between two like atoms of a non-metal or metalloid to those atoms.", "Electrons between the atoms, as in an electride, count as an atom's unless the density has a maximum there.", "The values leave out spin–orbit coupling."], "values": {"mean_charges_e": {"Ca": 1.43, "Rh": -0.5, "Ir": -0.61, "As": -0.18}, "charges_of_unlike_sites_e": {"Rh1": -0.29, "Rh2": -0.61, "As1": -0.15, "As2": -0.15, "As3": -0.21}, "mean_basin_volumes_Å3": {"Ca": 13.2, "Rh": 19.2, "Ir": 21.6, "As": 18.2}}, "structure": {"cell": {"a": 4.209, "c": 10.078}, "sites": [["Ca", "2g", 0, 0.5, 0.2563], ["Rh", "1a", 0, 0, 0], ["Rh", "2g", 0, 0.5, 0.6243], ["Ir", "1b", 0.5, 0.5, 0], ["As", "1c", 0.5, 0.5, 0.5], ["As", "1d", 0, 0, 0.5], ["As", "2g", 0, 0.5, 0.8638]], "relaxed_in": "r²SCAN", "starting_structure": "a calculated one from the Alexandria database"}, "ground_state": {"method": "r²SCAN", "program": "our DFT code", "energy_above_hull_meV_per_atom": 62, "magnetic_order": "none"}, "run_times": {"this_property": ["Our DFT code, r²SCAN single point with Bader charges (10 atoms, 486 k-points): 49 s on 4 vCPUs (AMD EPYC)."]}}